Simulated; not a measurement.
{"formula": "Mg7InSn2", "space_group": "I4/mmm", "property": "optical response and colour of a metal", "method": {"name": "r²SCAN", "program": "dft", "known_error": "In our tests on 21 metals, its reflectance near 633 nm missed the measured one by 4 percentage points in the median, but by 19 to 28 in copper, TiN and AuAl₂, and in an earlier test by 38 in VN."}, "notes": ["The spectrum is that of independent particles, without local fields or spin–orbit coupling. The free electrons' damping isn't calculated, but taken as 0.1 eV. The transitions between bands are smeared by 0.1 eV, and their lifetimes, which would smooth peaks and dips, are left out.", "A reflectance is a flat surface's at normal incidence, and the colour is that of its mirror reflection in daylight. They and ε are means over polarisations. The film is free-standing and has that mean ε, and the sunlight is AM1.5G. The sphere is far smaller than the wavelength, and a value for a range is a mean over photon energy.", "The lowest plasmon is taken as the first energy at which ε₁ rises through zero with an ε₂ under 2, or under 5 if that zero is sharp. The strongest peak of energy loss can lie far higher. Over 8 eV ε₁ often grazes zero, so the plasmon can be many eV wide, and another zero could have counted. Its energy hasn't been tested against measurement."], "structure": {"cell": {"a": 4.804, "c": 21.112}, "sites": [["Mg", "2a", 0, 0, 0], ["Mg", "4d", 0, 0.5, 0.25], ["Mg", "8g", 0, 0.5, 0.0891], ["In", "2b", 0, 0, 0.5], ["Sn", "4e", 0, 0, 0.17]], "relaxed_in": "r²SCAN", "starting_structure": "a calculated one from the Alexandria database"}, "values": {"unscreened_plasma_energy_of_free_electrons_eV": 3.44, "least_unscreened_plasma_energy_over_polarisations_eV": 2.38, "polarisation_of_plasmon_and_onset": "across c", "lowest_plasmon_eV": 11.87, "interband_onset_eV": null, "reflectance_percent": {"450 nm": 69, "550 nm": 64, "633 nm": 60, "650 nm": 60}, "permittivity_at_633_nm": {"ε1": 12, "ε2": 39}, "interband_ε2": {"0.5 eV": 17, "0.75 eV": 16, "1 eV": 16, "1.25 eV": 19, "1.5 eV": 27, "2 eV": 39, "3 eV": 19, "5 eV": 2.7}, "colour_CIELAB": {"L*": 84, "a*": -1, "b*": -4, "C*": 5}, "sunlight_absorbed_by_an_opaque_piece_percent": 41, "daylight_through_a_10_nm_film_percent": 9, "width_of_hyperbolic_range_eV": 0.0, "absorption_of_a_small_sphere_in_water_um2_per_um3": {"400 to 700 nm": 7.4, "700 to 1350 nm": 3.1}, "mean_interband_ε2_from_800_to_2500_nm": 19}, "ground_state": {"method": "r²SCAN", "program": "dft", "energy_above_hull_meV_per_atom": 48, "magnetic_order": "none"}, "notes_on_the_results": {"notes": ["The free electrons' plasma energy is 3.44 eV (3.9 across c and 2.4 along c). The plasmon is given for light polarised across c, where the crystal conducts best. That polarisation's ε₁ first rises through zero at 0.73 eV, but with an ε₂ of 16 that is too damped to count as a plasmon. The lowest zero that is sharp, or has little loss, is the plasmon at 11.87 eV.", "Up to 8 eV, the mean ε₂ of the transitions between bands has a local peak of 41 at 2.2 eV. For light polarised across c, the ε₂ of the transitions between bands is already over 1 at 0.3 eV, the lowest energy that is looked at, so no onset is given. A clear window, in which it stays under 1 just above the plasmon, is looked for only where the plasmon lies under 5 eV.", "At 633 nm, depending on the polarisation, it reflects 58% across c and 65% along c, a contrast of 7 points.", "The absorption of a small sphere of it in water has no strong, clear peak between 0.5 and 5 eV, but rises to 112 μm² per μm³ by 5 eV. The sphere's plasmon needs ε₁ near −3.5 and a small ε₂.", "From 0.46 eV to 0.72 eV, ε₁ is negative for one polarisation and positive for another, and that is the widest of several such stretches. But to count as hyperbolic it has to be larger in size than ε₂ in both, and no such range is 0.05 eV wide. Within that stretch it comes nearest at 0.58 eV, where ε is −19 + 20i across c and 17 + 18i along c."]}, "run_times": {"this_property": ["r²SCAN single point with independent-particle optics (10 atoms, 243 k-points, 125 bands, k·p interpolation between the k-points): 57 s on 4 vCPUs (AMD EPYC)."]}}